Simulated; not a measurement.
{"formula": "Cs3Na2CuF9", "space_group": "P-3m1", "property": "orbital make-up of the electronic states", "method": {"name": "r²SCAN, with Löwdin's projections of the states", "program": "our DFT code", "known_error": "In our tests on 61 crystals, our DFT code and VASP agreed within 0.05 eV on a centre and 1 point on a share nine times in ten, but another choice of orbitals often changes a share by 10 to 60% of itself, and typically moves a centre by 0.1 eV, or by 0.3 for an early metal's d and 0.7 for a metal's p."}, "notes": ["Our DFT code projects the states on free atoms' orbitals, made orthogonal by Löwdin's method, and our own script averages over energy, so counts and shares are approximate.", "A shell's centre is the mean energy of the middle 80% of its filled states, over all its element's atoms, and its marks are the means around their 10% and 90% points. Its count includes its share of the bonds, so a formally empty shell has one too.", "What a shell has below the lowest energy that is counted, as in the 2s bands of N, O and F, is left out, so its count can be short.", "Energies are from the Fermi level, and states are counted down to −12 eV, or −17 for Cs 5p. A shell may have gaps between its marks, so its centre is a mean and needn't be a level. Weight in a distant band can pull a mark far out, and the centre too.", "Densities of states are of both spins, and are converged to about 5%, except beside narrow peaks and in dips. Those at the Fermi level are averaged over about 0.1 eV, so beside a steep edge they take in its tail.", "The empty d shell of Cs isn't projected on, though those of Ca, Sr and Ba are. So the other atoms' figures take in part of that weight, and can read up to about a fifth higher than they would beside one of those three.", "The rest of the states lies in shells that aren't named, such as most elements' outer s, or in no orbital, as between the atoms. Most metals' empty p shells aren't projected on, so their neighbours' counts and shares take in part of that weight.", "These states are calculated without spin–orbit coupling, which would split Cs 5p.", "The remaining notes are on the crystal's structure and ground state.", "Without a U, r²SCAN can turn an insulating oxide or halide with moments into a metal.", "r²SCAN can give a metal moments that are too large, or that the real one lacks, and can choose the wrong order."], "caution": "The crystal's structure or ground state is in some doubt; see the notes after the results.", "structure": {"cell": {"a": 6.136, "c": 7.685}, "sites": [["Cs", "1a", 0, 0, 0], ["Cs", "2d", "1/3", "2/3", 0.3244], ["Na", "2d", "1/3", "2/3", 0.8142], ["Cu", "1b", 0, 0, 0.5], ["F", "3e", 0.5, 0, 0], ["F", "6i", 0.146, 0.854, 0.6415]], "relaxed_in": "r²SCAN", "starting_structure": "a calculated one from the Alexandria database"}, "values": {"filled_shells": {"Cs 5p": {"electrons_per_atom": 5.9, "centre_eV": -4.29, "lower_mark_eV": -4.8, "upper_mark_eV": -2.4}, "Cu 3d": {"electrons_per_atom": 8.7, "centre_eV": -3.19, "lower_mark_eV": -5.2, "upper_mark_eV": -0.6}, "F 2p": {"electrons_per_atom": 5.7, "centre_eV": -1.27, "lower_mark_eV": -3.6, "upper_mark_eV": -0.4}}, "states_at_the_fermi_level_per_eV_per_atom": null, "mean_states_per_eV_per_atom_in_ranges_from_the_fermi_level": {"−1.5 to 0 eV": 1.84, "−0.3 to 0 eV": 0.82, "0 to 0.3 eV": 0.22, "0 to 1.5 eV": 0.044}, "shares_at_the_fermi_level_percent": {"F 2p": 80, "Cu 3d": 18, "the rest": 2}, "states_at_the_fermi_level_per_eV_per_atom_of_its_element": null}, "ground_state": {"method": "r²SCAN", "program": "our DFT code", "energy_above_hull_meV_per_atom": 28, "magnetic_order": "ferromagnetic"}, "notes_on_the_results": {"notes": ["No value is given for the states at the Fermi level, since the states vary too steeply with energy there for an average to describe them.", "Within 1.5 eV of the Fermi level the density of states, per eV and atom and averaged over about 0.1 eV, is highest (3.33) at −0.70 eV. It stays above half of that from −1.28 to −0.53 eV. Within 1.5 eV of the Fermi level it is lowest (0.000) at +1.05 eV.", "The remaining notes are on the crystal's structure and ground state.", "A distortion to a lower symmetry strains the crystal by up to 0.3% and shifts atoms by up to 0.09 Å, which is averaged out in the structure that is given.", "The ground state's Fermi level lies about 0.2 eV below a gap of about 1.8 eV, with 2 holes between them for every 30 atoms."]}, "run_times": {"this_property": ["Our DFT code, r²SCAN single point with density of states (60 atoms, 90 k-points, 396-point k-mesh for the density of states, spin-polarised): 27 min on 16 vCPUs (Intel Xeon)."]}}